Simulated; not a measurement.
{"formula": "ScPaV2O8", "space_group": "I-4", "property": "electric field gradients and quadrupole couplings", "method": {"name": "r²SCAN", "program": "dft", "known_error": "In our tests on 74 crystals, none a known magnet or with a U, 83 quadrupole couplings lay typically 10% from the measured ones, but small ones can be far off, and in four salts with nearly degenerate d orbitals Fe's Mössbauer splittings were mostly 1.6 to 3 times too large."}, "notes": ["The gradients are for atoms at rest. Vzz is the tensor's principal value of largest size. A coupling is the size of eQVzz/h, for the isotope's tabulated quadrupole moment Q (Stone, IAEA, INDC(NDS)-0833, 2021). A site's number counts its element's sites in the structure's order.", "Spin–orbit coupling is left out, which can move the gradients at and beside Pa. In our tests it moved some heavy elements' by next to nothing, and Bi's in Bi₂Se₃ by over half.", "The gradients are those of the magnetic state, whose order, uneven filling of the orbitals or slight distortion can give a site a gradient or an asymmetry that the structure's symmetry forbids. Where it makes a site's atoms differ, the largest is given. An NQR line leaves out the hyperfine field of that order, which would split it.", "The remaining notes are on the crystal's structure and ground state.", "Few compounds of Pa have been made, so a missing competing phase is likelier than usual.", "r²SCAN can choose the wrong magnetic order, or give one to a crystal that really has none."], "caution": "Some of these results are doubtful; see the notes after them.", "structure": {"cell": {"a": 5.013, "c": 10.702}, "sites": [["Sc", "2a", 0, 0, 0], ["Pa", "2c", 0, 0.5, 0.25], ["V", "2b", 0, 0, 0.5], ["V", "2d", 0, 0.5, 0.75], ["O", "8g", 0.1668, 0.2355, 0.8332], ["O", "8g", 0.1777, 0.7394, 0.4186]], "relaxed_in": "r²SCAN", "starting_structure": "a calculated one from the Alexandria database"}, "values": {"sites": {"Sc": {"Vzz_1e21_V_per_m2": 0.58, "asymmetry": 0.0, "isotope": "45Sc", "quadrupole_coupling_size_MHz": 3.1, "highest_NQR_line_MHz": 0.665}, "Pa": {"Vzz_1e21_V_per_m2": null}, "V1": {"Vzz_1e21_V_per_m2": -1.36, "asymmetry": 0.0, "Vzz_axis": "along c", "isotope": "51V", "quadrupole_coupling_size_MHz": 1.71, "highest_NQR_line_MHz": 0.366}, "V2": {"Vzz_1e21_V_per_m2": -3.21, "asymmetry": 0.0, "Vzz_axis": "along c", "isotope": "51V", "quadrupole_coupling_size_MHz": 4.03, "highest_NQR_line_MHz": 0.865}, "O1": {"Vzz_1e21_V_per_m2": 3.04, "asymmetry": 0.87, "isotope": "17O", "quadrupole_coupling_size_MHz": 1.88, "highest_NQR_line_MHz": 0.509}, "O2": {"Vzz_1e21_V_per_m2": 2.78, "asymmetry": 0.63, "isotope": "17O", "quadrupole_coupling_size_MHz": 1.72, "highest_NQR_line_MHz": 0.485}}}, "ground_state": {"method": "r²SCAN", "program": "dft", "energy_above_hull_meV_per_atom": 64, "magnetic_order": "ferromagnetic"}, "notes_on_the_results": {"notes": ["In 10²¹ V/m², Vzz comes out as −11.3 (asymmetry 0.00) at Pa. That isn't given as a value, since the f shell may be partly filled, and this calculation can't be relied on for which of its orbitals are filled.", "By Löwdin's projections, V1's d orbitals hold 3.23 electrons, and dxy + dx²−y² − (dxz + dyz)/2 − dz² is −0.44, with z along the axis of Vzz; V2's d orbitals hold 3.23 electrons, and dxy + dx²−y² − (dxz + dyz)/2 − dz² is −0.49, with z along the axis of Vzz. These counts move charge from anions to cations, so they compare only between sites with like neighbours, and to about 0.03 electron. A positive imbalance makes Vzz more positive, but uneven p orbitals, which aren't counted, often outweigh it.", "Where the asymmetry is near 1, Vzz's sign and axis say little.", "The remaining notes are on the crystal's structure and ground state.", "Without a U, the gap in r²SCAN of a compound with moments on an open d shell can be several times too narrow."]}, "run_times": {"this_property": ["r²SCAN single point with electric field gradients (12 atoms, 288 k-points, spin-polarised): 58 s on 4 vCPUs (Intel Xeon).", "r²SCAN single point (12 atoms, 288 k-points, spin-polarised): 54 s on 4 vCPUs (Intel Xeon).", "Together these used 7.5 vCPU-minutes."]}}